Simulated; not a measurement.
{"formula": "Sb2Se3", "space_group": "R-3m", "property": "vacancy", "of": {"defect": "Se vacancy", "site": ["Se", "6c", 0, 0, 0.2153], "charge": 0}, "method": {"name": "r²SCAN+rVV10 supercell, relaxed in a fixed cell", "program": "dft", "known_error": "In 25 pure metals the vacancy's energy was 0.3 eV from the measured one on average and up to 1.1 eV off, and five vacancies other than O's in compounds with a gap were 0.2 to 1.1 eV too low; no alloy or metallic compound was checked, and of magnetic compounds only two oxides, whose O vacancies were 0.3 and 0.9 eV too high."}, "notes": ["It is in a supercell of 60 atoms that repeats every 12.1 Å.", "In the compound the chemical potential of Se is at most its element's, and wherever it is lower, the vacancy costs less by as much.", "Only the neutral defect was calculated, though in a crystal with a gap a charged one may cost less.", "An element's sites are numbered in the order in which the structure lists them.", "The values leave out spin–orbit coupling.", "The remaining notes are on the crystal's structure and ground state.", "With spin–orbit coupling a gap in r²SCAN+rVV10 is usually too narrow, so it needn't be nearer the real one than the gap without."], "caution": "The crystal's structure or ground state is in some doubt; see the notes after the results.", "values": {"formation_energy_with_its_atom_put_in_its_element_eV": 1.59, "the_same_with_no_atom_moved_eV": 1.77, "element_as": "trigonal Se (space group P3_121)", "change_of_net_moment_muB": 0.0}, "structure": {"cell": {"a": 4.03, "c": 28.992}, "sites": [["Sb", "6c", 0, 0, 0.3981], ["Se", "3a", 0, 0, 0], ["Se", "6c", 0, 0, 0.2153]], "relaxed_in": "r²SCAN+rVV10", "starting_structure": "a calculated one from the Open Quantum Materials Database"}, "ground_state": {"method": "r²SCAN+rVV10", "program": "dft", "energy_above_hull_meV_per_atom": 17, "magnetic_order": "none"}, "notes_on_the_results": {"notes": ["Of the sites that DFT relaxed, the cheapest is Se2.", "Relaxing moves the nearest atoms: 3 Sb by between 0.30 Å inwards and 0.14 Å outwards. The only distance that shortens by 0.4 Å or more, to under 3.6 Å, is Sb–Sb, from 4.03 to 3.32 Å.", "The crystal's gap in r²SCAN+rVV10 is 0.15 eV, and the vacancy leaves no level deep in it, and no free electrons or holes. Its filled levels lie in the valence band or near it, so any electrons that it frees lie that low, which doesn't rule out a deep donor.", "A learned potential (PET-OMat) gave DFT its first guesses, and found no other low minimum by pushing the atoms around this vacancy. From the undistorted crystal, DFT reached the same energy. Also relaxed: Se1, 0.28 eV higher (its largest move is Sb's 0.19 Å and its highest filled level lies about 0.3 eV above the valence band).", "The remaining notes are on the crystal's structure and ground state.", "The crystal lies 17 meV per atom above another structure of this formula, a measured one (COD 1537807) in space group Pnma, whose strongest bonds, judged by their lengths, form chains.", "In r²SCAN+rVV10, a gap as narrow as this crystal's is often half the real one, or less."]}, "run_times": {"this_property": ["The learned potential PET-OMat, relaxations of a supercell with a vacancy (59 atoms, 2 defect positions): 43 s on 16 vCPUs (AMD EPYC).", "r²SCAN+rVV10 relaxation in a fixed cell, 4 runs (8 k-points): from 58 s (59 atoms, 6 steps) to 2.5 min (59 atoms, 15 steps) on 16 vCPUs (AMD EPYC), summing to 7.0 min.", "r²SCAN+rVV10 single point, 9 runs (59 atoms): from 25 s (8 k-points) to 1.8 min (8 k-points, spin-polarised) on 16 vCPUs, summing to 11 min.", "r²SCAN+rVV10 single point, 2 runs (5 atoms): 8 s (96 k-points) and 18 s (324 k-points) on 4 vCPUs (AMD EPYC).", "Together these used 5.0 vCPU-hours.", "Its runs, timed or not, include those on the perfect crystal, but not any shared ones behind its element's energy."]}}